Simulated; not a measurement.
{"formula": "MgMnSiO5", "space_group": "P-1", "property": "orbital make-up of the electronic states", "method": {"name": "r²SCAN+U (U = 1.7 eV on Mn), with Löwdin's projections of the states", "program": "our DFT code", "known_error": "In our tests on eleven compounds of Cr to Ni, VASP's U, which acts on other orbitals than our DFT code's, gave the d states 1 to 9 points more of the valence edge, in one made the lowest empty state another band's, and moved the d states' centre up by up to 0.4 eV and the anion's p down by up to 0.6 in the five where those were compared, while another choice of orbitals often changes a share by 10 to 60% of itself."}, "notes": ["Our DFT code projects the states on free atoms' orbitals, made orthogonal by Löwdin's method, and our own script averages over energy, so counts and shares are approximate.", "A shell's centre is the mean energy of the middle 80% of its filled states, over all its element's atoms, and its marks are the means around their 10% and 90% points. Its count includes its share of the bonds, so a formally empty shell has one too.", "What a shell has below the lowest energy that is counted, as in the 2s bands of N, O and F, is left out, so its count can be short.", "Energies are from the valence-band top, and states are counted down to −12 eV. A shell may have gaps between its marks, so its centre is a mean and needn't be a level. Weight in a distant band can pull a mark far out, and the centre too.", "The U lowers the filled states of the shell that it acts on and raises the empty ones, so these figures depend on its size.", "The shares of the highest filled and the lowest empty state are means over any states that are degenerate with them. Those within 0.3 eV can differ, since a flatter band nearby can outweigh that state.", "The rest of the states lies in shells that aren't named, such as most elements' outer s, or in no orbital, as between the atoms. Most metals' empty p shells aren't projected on, so their neighbours' counts and shares take in part of that weight.", "The remaining notes are on the crystal's structure and ground state.", "In our tests on oxides, the gap in r²SCAN with a U missed measured ones by 0.5 eV on average, and was about as often too wide as too narrow.", "r²SCAN+U can choose the wrong magnetic order, or give one to a crystal that really has none."], "values": {"filled_shells": {"Mn 3d": {"electrons_per_atom": 4.8, "centre_eV": -4.04, "lower_mark_eV": -6.1, "upper_mark_eV": -1.3}, "Si 3p": {"electrons_per_atom": 0.9, "centre_eV": -4.83, "lower_mark_eV": -6.1, "upper_mark_eV": -2.4}, "O 2p": {"electrons_per_atom": 5.1, "centre_eV": -3.1, "lower_mark_eV": -6.0, "upper_mark_eV": -0.8}}, "shares_within_0.3_eV_of_the_valence_band_top_percent": {"O 2p": 85, "Mn 3d": 13, "the rest": 2}, "shares_within_0.3_eV_of_the_conduction_band_bottom_percent": {"Mn 3d": 58, "O 2p": 33, "Si 3p": 2, "the rest": 7}, "shares_of_the_highest_filled_state_percent": {"O 2p": 86, "Mn 3d": 12, "the rest": 2}, "shares_of_the_lowest_empty_state_percent": {"Mn 3d": 60, "O 2p": 31, "Si 3p": 2, "the rest": 8}}, "structure": {"cell": {"a": 5.048, "b": 5.312, "c": 6.763, "alpha": 105.61, "beta": 101.21, "gamma": 108.28}, "sites": [["Mg", "2i", 0.3508, 0.7117, 0.2702], ["Mn", "1a", 0, 0, 0], ["Mn", "1b", 0, 0, 0.5], ["Si", "2i", 0.3086, 0.6789, 0.757], ["O", "2i", 0.025, 0.6493, 0.8448], ["O", "2i", 0.1036, 0.9348, 0.2507], ["O", "2i", 0.2979, 0.3715, 0.6154], ["O", "2i", 0.3019, 0.8677, 0.5982], ["O", "2i", 0.4007, 0.2081, 0.0375]], "relaxed_in": "r²SCAN+U (U = 1.7 eV on Mn)", "starting_structure": "a calculated one from the Alexandria database"}, "ground_state": {"method": "r²SCAN+U", "program": "our DFT code", "energy_above_hull_meV_per_atom": 62, "magnetic_order": "antiferromagnetic"}, "run_times": {"this_property": ["Our DFT code, r²SCAN+U single point with density of states (32 atoms, 60 k-points, 630-point k-mesh for the density of states, spin-polarised): 3.7 min on 16 vCPUs (AMD EPYC)."]}}